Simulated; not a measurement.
{"formula": "BaGa(BO3)F2", "space_group": "P6_3/m", "property": "quasiparticle band gap", "method": {"name": "G₀W₀ from r²SCAN, without phonons or spin–orbit coupling, but for the values that name the coupling", "program": "dft", "known_error": "In our tests on 11 crystals to which it gave over 7 eV, G₀W₀ from r²SCAN missed the measured band gap by 0.45 eV on average and by up to 0.9, and was too wide in all five oxides and too narrow in three of four fluorides."}, "notes": ["For the gap with spin–orbit coupling, each band edge is moved as the coupling moves it in r²SCAN.", "Excitons absorb light below this gap: by some tens of meV in a covalent semiconductor, by up to several tenths of an eV in an oxide, and by 1 to 4 eV where molecular ions or separate groups, such as NO₂⁻ or VO₄³⁻, hold them.", "The DFT code gives the quasiparticle levels, and our own scripts extrapolate them in plane waves and k-points and interpolate them onto a denser mesh of k-points."], "structure": {"cell": {"a": 4.894, "c": 9.579}, "sites": [["Ba", "2b", 0, 0, 0], ["Ga", "2c", "1/3", "2/3", 0.25], ["B", "2d", "2/3", "1/3", 0.25], ["O", "6h", 0.3753, 0.0652, 0.25], ["F", "4f", "1/3", "2/3", 0.0457]], "relaxed_in": "r²SCAN", "starting_structure": "a measured one from the Crystallography Open Database"}, "values": {"band_gap_eV": 8.61, "gap_type": "indirect", "valence_top_at": "H", "conduction_bottom_at": "Γ", "least_direct_gap_eV": 9.02, "least_direct_gap_at": "Γ", "numerical_error_eV": 0.09, "quasiparticle_weight_at_valence_top": 0.8, "quasiparticle_weight_at_conduction_bottom": 0.86, "gap_between_the_same_states_in_r²SCAN_eV": 6.02, "gap_between_the_same_states_with_bare_exchange_eV": 16.2, "band_gap_with_spin_orbit_eV": 8.61, "least_direct_gap_with_spin_orbit_eV": 9.0}, "ground_state": {"method": "r²SCAN", "program": "dft", "energy_above_hull_meV_per_atom": 0, "band_gap_eV": 6.02, "magnetic_order": "none"}, "notes_on_the_results": {"notes": ["On 54 k-points, with the screening and the empty bands cut off at 100 eV, G₀W₀'s gap is an unconverged 8.18 eV. Extrapolating the mesh, from 24 and 54 points, changes that by −0.01 eV. Extrapolating the basis, by runs with harder PAW files and cutoffs of up to 260 eV on a coarser mesh, and by a remainder that is fitted to higher cutoffs in small cells, changes it by +0.44 eV. The numerical error is about ±0.09 eV, mostly from the basis.", "Leaving out phonons usually makes so wide a gap wider than the real one, but G₀W₀ itself can fall short here, and the two errors then partly cancel: against measured gaps with the phonons' narrowing removed, G₀W₀ from r²SCAN was 0.3 eV too narrow in MgO and 0.9 in LiF.", "Spin–orbit coupling changes r²SCAN's gap by under 0.02 eV."]}, "run_times": {"this_property": ["G₀W₀@r²SCAN quasiparticle energies with their ground state, 4 runs (16 atoms): from 16 s (4 k-points, 509 bands, 100 eV screening cutoff) to 48 s (4 k-points, 1,022 bands, 165 eV screening cutoff) on 4 vCPUs (AMD EPYC), summing to 2.1 min.", "G₀W₀@r²SCAN quasiparticle energies with their ground state, 2 runs (16 atoms): 24 s (54 k-points, 509 bands, 100 eV screening cutoff) and 25 s (4 k-points, 1,957 bands, 260 eV screening cutoff) on 16 vCPUs (AMD EPYC).", "r²SCAN single point with band energies (16 atoms, 75 k-points, bands at 12 k-points): 9 s on 4 vCPUs (AMD EPYC).", "r²SCAN+SOC single point with band energies (16 atoms, 75 k-points, with a search for the band edges over many further k-points): 10 s on 16 vCPUs (AMD EPYC).", "Together these used 25 vCPU-minutes."]}}